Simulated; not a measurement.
{"material": "perovskite SrTiO₃, as a (111) film clamped to the lattice of CaRuO₃", "wanted": "its permittivity, soft modes and gap, as a capacitor's dielectric", "series": ["perovskite SrTiO₃, as a (hkl) film clamped to the lattice of CaRuO₃: the film's plane changes", "perovskite SrTiO₃, as a (111) film clamped to the lattice of an electrode: the electrode changes"], "method": "Plane-wave PAW DFT in VASP 6.6.1 (a patched build, r10), at 0 K and without spin, in a neutral periodic cell, Sr₄Ti₄O₁₂. It has a cutoff of 600 eV, mostly the GW potentials, a correction for Pulay stress, and 16 k-points, moved a quarter of a step off Γ. The learned potential PET-MAD searched for distortions from 33 shaken starts, and PBEsol relaxed its lowest minimum. Each functional relaxed the atoms and the lattice itself, and went on downhill wherever a vibration at Γ was unstable, alone or with a strain, whose stiffness was taken from the learned potential. So only distortions with this cell's period were tried. The film is a bulk cell with no surfaces, which can stretch and shear out of its plane. Its strain is counted from the stress-free cell's lattice in the same functional, made cubic at its own volume, and is positive in tension. The electrode gives only its lattice, which is relaxed in that functional without spin. The misfit is between the two crystals' lattices, each averaged to its ideal phase's symmetry. Force constants are by central differences: along all 57 directions in PBEsol, and along the soft and polar ones (12 in r²SCAN+rVV10 and 13 in the LDA) in the others, with PBEsol's between the rest. Optical permittivities and Born charges are by perturbation theory, which VASP doesn't have for meta-GGAs. So each permittivity that is labelled r²SCAN+rVV10 has that functional's structure and forces, but PBEsol's optical part and Born charges on that structure. For fields of 1 MV/cm, the atoms are relaxed at fixed strain under the field's forces on their zero-field Born charges, with the symmetry that the field leaves. Gaps are on a finer mesh through Γ. A hybrid's is for the r²SCAN+rVV10 structure, as PBEsol's gap there plus the hybrid's change from it on a coarse mesh. The dielectric-dependent hybrid is PBE0 with its share of exact exchange set to 1 over PBEsol's mean optical permittivity there.", "definitions": "Permittivities are relative and at fixed strain, for one domain with classical ions at 0 K, and have no part from moving walls, hopping defects or carriers. a, b and c are the conventional axes of the ideal perovskite structure, as this cell deforms them. Where it shears them, values along a, b and c are along the three perpendicular directions that lie nearest to them. A mean is a third of the trace. A numerical range is for every force constant being 0.1 eV/Å² stiffer or softer, and a permittivity is given as over a value where a direction that carries a dipole is too flat to resolve. The permittivity between two fields is the change in electric displacement over the change in field, each applied to the relaxed cell. An axis's soft mode is the lowest transverse vibration that gives at least a tenth of the ions' permittivity along it, or else the one that gives most. Where several give about a tenth, a slight change in the forces can change which that is. Even with no strain, a film's plane can split equal vibrations, and so their share. A negative frequency is an imaginary one. A polar distortion is one that allows a polarisation which the ions on their ideal sites wouldn't, and may be only a dopant's off-centring. Shifts are from the nearest ideal sites, less the anions' mean shift. Their polarisation has no part from the electrons, and includes that of the atoms that move around a dopant or vacancy, which isn't ferroelectricity. Space groups hold within 0.012 Å, and coordinations are Hoppe's effective ones. A cell's framework is the bonds of the cations on Ti's sites, up to 1.3 times each one's mean length. The cell counts as its phase while it keeps most of the ideal framework's bonds, gains few others, and keeps roughly its shape, so it may be tilted, distorted, or rebuilt around a dopant.", "known_errors": ["Against measurements, where the first method is judged by marks that were set beforehand. In these checks alone, a cell with any polar distortion counts as having a 1/ε of 0, since none of the measured crystals is ferroelectric.", "1/ε of titanates and KTaO₃ at room temperature, in r²SCAN+rVV10, PBEsol and the LDA: 5 values are off by a mean 46%, 61% and 32%, or with signs −43%, −61% and −12% (mark 20%). That misses. Scored again afterwards, with each polar cell's own permittivity: 5 values are off by a mean 36%, 42% and 32%, or with signs −33%, −41% and −12%.", "1/ε of rutile, titanates and BaZrO₃ under 50 K, in r²SCAN+rVV10, PBEsol and the LDA: 6 values are off by a mean 32%, 49% and 31%, or with signs −27%, −49% and −2.7% (mark 20%). That misses.", "1/ε between undoped oxides or their axes, in r²SCAN+rVV10, PBEsol and the LDA: 20 changes are off by 23%, 24% and 26% of their mean size (mark 50%); the sign is right in 20, 20 and 20 of 20 (mark 80%). That passes. Scored again afterwards, with each polar cell's own permittivity: 20 changes are off by 24%, 26% and 26% of their mean size; the sign is right in 20, 19 and 20 of 20.", "Whether a crystal, alloy or strained film is ferroelectric when cold, in r²SCAN+rVV10, PBEsol and the LDA: it's right in 17, 15 and 17 of 19 (mark 80%). That passes.", "Anatase's soft mode under strain, with no measurement on strained rutile, in r²SCAN+rVV10, PBEsol and the LDA: 3 changes are off by 113%, 121% and 62% of their mean size (mark 50%); the sign is right in 3, 3 and 3 of 3 (mark 100%). That misses.", "SrTiO₃'s permittivity between ±1 MV/cm at room temperature, from a fit that is probably extrapolated, and which of two directions in rutile a field lowers more, in r²SCAN+rVV10, PBEsol and the LDA: 1 value is off by 39%, 54% and 17%, or with signs 39%, 54% and 17% (mark 30%); the sign is right in 1, 1 and 1 of 1 (mark 100%). That misses.", "Undoped oxides' soft modes at room temperature, in r²SCAN+rVV10, PBEsol and the LDA: 11 values are off by a mean 17%, 27% and 15%, or with signs −14%, −27% and −9% (mark 15%). That misses.", "Lattice constants from rutile to RuO₂, IrO₂ and SnO₂, in r²SCAN+rVV10, PBEsol and the LDA: 6 changes are off by 10%, 17% and 16% of their mean size (mark 20%); the sign is right in 6, 6 and 6 of 6 (mark 100%). That passes.", "Undoped oxides' lattice constants at room temperature, in r²SCAN+rVV10, PBEsol and the LDA: 12 values are off by a mean 0.2%, 0.3% and 1.2%, or with signs −0.2%, −0.3% and −1.2% (mark 0.5%). That passes.", "Undoped oxides' optical permittivity, which for the first method is PBEsol's on its structure, in r²SCAN+rVV10, PBEsol and the LDA: 7 values are off by a mean 15%, 16% and 15%, or with signs 15%, 16% and 15% (mark 10%). That misses.", "Undoped oxides' gaps, mostly optical ones, in HSE06, the dielectric-dependent hybrid, r²SCAN+rVV10, PBEsol and the LDA: 18 values are off by a mean 8%, 6%, 29%, 42% and 40%, or with signs −2.6%, 3.0%, −29%, −42% and −40% (mark 10%); 11 changes are off by 38%, 20%, 38%, 48% and 43% of their mean size (mark 50%); the sign is right in 10, 11, 10, 9 and 10 of 11 (mark 80%). That passes.", "Undoped SrTiO₃ is slightly ferroelectric here in r²SCAN+rVV10 and PBEsol, but not in the LDA, so a change that undoes this can raise its permittivity. The real crystal isn't polar even when cold, because of its ions' quantum motion, which is left out here.", "A ferroelectric cell's permittivity is that of one frozen domain. So a dopant or strain that makes it more polar can lower it here, and yet raise it at room temperature, by bringing the Curie point nearer. No such permittivity has a check against measurements.", "A finer k-mesh moved a soft mode's force constant by up to 0.1 eV/Å² in rutile, anatase and SrTiO₃, which is about 3% of a permittivity of 100, and 30% of one of 1,000. Equivalent axes can differ by as much. Four cases were repeated whole on finer meshes, which moved their gaps by under 1%.", "In the first 63 repeats in Quantum ESPRESSO, with other potentials, PBEsol's 1/ε differed by a median 3%. Soft crystals differed more: KTaO₃'s permittivity was about 330 here and 2,500 there, and BaO's 109 and 75.", "The learned potential slightly favours polar forms. Of the first 135 cells that were searched again from another seed, two ended lower, by 1 and 4 meV per formula unit. "], "doubts": ["Some of these results are doubtful; see the notes after them."], "static_permittivity_normal_to_the_film": {"r²SCAN+rVV10": 437, "PBEsol": 750, "LDA": 218}, "static_permittivity_along_a_b_c": {"r²SCAN+rVV10": [290, 283, 271], "PBEsol": [510, 479, 421], "LDA": [186, 189, 177]}, "mean_static_permittivity": {"r²SCAN+rVV10": 281, "PBEsol": 470, "LDA": 184}, "principal_static_permittivities": {"r²SCAN+rVV10": [187, 218, 439], "PBEsol": [264, 370, 770], "LDA": [145, 180, 227]}, "optical_permittivity_along_a_b_c": {"PBEsol on the r²SCAN+rVV10 structure": [6.29, 6.31, 6.28], "PBEsol": [6.29, 6.31, 6.29], "LDA": [6.3, 6.31, 6.31]}, "normal to the film": {"static_permittivity's_numerical_range": {"r²SCAN+rVV10": [380, 510], "PBEsol": [590, 1040], "LDA": [203, 236]}, "permittivity_between_fields_of_±1_MV_per_cm": {"r²SCAN+rVV10": 222, "PBEsol": 247, "LDA": 173}, "polarisation_gained_in_each_field_uC_per_cm2": {"r²SCAN+rVV10": [19.55, 19.55], "PBEsol": [21.75, 21.75], "LDA": [15.27, 15.27]}, "energy_stored_in_each_field_J_per_cm3": {"r²SCAN+rVV10": [7.36, 7.36], "PBEsol": [7.36, 7.36], "LDA": [6.83, 6.83]}}, "soft_mode_along_a_b_c_per_cm": {"r²SCAN+rVV10": [79, 79, 79], "PBEsol": [59, 59, 59], "LDA": [106, 106, 121]}, "its_share_of_the_ions'_permittivity": {"r²SCAN+rVV10": [0.64, 0.53, 0.38], "PBEsol": [0.75, 0.59, 0.26], "LDA": [0.59, 0.59, 0.85]}, "the_cell's_lowest_and_highest_optical_vibration_per_cm": {"PBEsol": [45, 846]}, "gap_eV": {"r²SCAN+rVV10": 2.36, "PBEsol": 1.98, "LDA": 1.99, "HSE06": 3.48, "dielectric-dependent hybrid": 3.39}, "dielectric-dependent_hybrid's_share_of_exact_exchange": 0.159, "space_group": {"r²SCAN+rVV10": "P-1", "PBEsol": "P-1", "LDA": "P-1"}, "a_b_c_A": {"r²SCAN+rVV10": [3.853, 3.864, 3.866], "PBEsol": [3.844, 3.858, 3.862], "LDA": [3.808, 3.822, 3.832]}, "angles_deg": {"r²SCAN+rVV10": [88.6, 88.7, 88.8], "PBEsol": [88.5, 88.7, 88.7], "LDA": [88.4, 88.6, 88.7]}, "volume_per_formula_unit_A3": {"r²SCAN+rVV10": 57.51, "PBEsol": 57.24, "LDA": 55.72}, "mean_polar_shift_of_Ti_along_a_b_c_A": {"r²SCAN+rVV10": [0.0, 0.0, 0.0], "PBEsol": [0.0, 0.0, 0.0], "LDA": [0.0, 0.0, 0.0]}, "mean_angle_at_the_anions_that_join_octahedra_deg": {"r²SCAN+rVV10": 171.2, "PBEsol": 169.4, "LDA": 168.6}, "as_a_film": {"normal_along_a_b_c": [0.58, 0.58, 0.58], "electrode's_a_A": {"r²SCAN+rVV10": [3.816], "PBEsol": [3.808], "LDA": [3.772]}, "strain_of_a_that_sets_the_plane_percent": {"r²SCAN+rVV10": [-2.08], "PBEsol": [-2.17], "LDA": [-2.11]}, "mean_stress_in_the_plane_GPa": {"r²SCAN+rVV10": -8.2, "PBEsol": -7.8, "LDA": -8.3}, "energy_over_the_stress-free_cell_meV_per_formula_unit": {"r²SCAN+rVV10": 59.7, "PBEsol": 57.8, "LDA": 60.2}}, "what_explains_them_in_r²SCAN+rVV10": {"by_element": {"Sr": {"mean_bond_A": 2.704, "shortest_bond_A": 2.579, "coordination": 11.4, "largest_shift_A": 0.01, "mean_PBEsol_born_charge_along_a_b_c_e": [2.52, 2.55, 2.55]}, "Ti": {"mean_bond_A": 1.936, "shortest_bond_A": 1.932, "coordination": 6.0, "largest_shift_A": 0.0, "mean_PBEsol_born_charge_along_a_b_c_e": [7.26, 7.27, 7.26]}, "O": {"largest_shift_A": 0.19, "mean_PBEsol_born_charge_along_a_b_c_e": [-3.26, -3.27, -3.27]}}, "framework's_bonds": {"ideal": 24, "lost": 0, "new": 0}, "valence_edge": {"over_the_mean_potential_at_the_oxygen_cores_eV": 122.18, "elements'_shares": {"O": 0.97}}, "conduction_edge": {"over_the_mean_potential_at_the_oxygen_cores_eV": 124.54, "elements'_shares": {"Ti": 0.93}}}, "changes": {"from": "perovskite SrTiO₃, as a (111) film at 0% biaxial strain", "1000 over the static permittivity normal to the film": {"r²SCAN+rVV10": -0.7, "PBEsol": -4.9, "LDA": 3.1, "methods_agree_on_the_sign": "no"}, "1000 over the mean static permittivity": {"r²SCAN+rVV10": 2.1, "PBEsol": -1.2, "LDA": 4.3, "methods_agree_on_the_sign": "no", "note": "In r²SCAN+rVV10 this change is only an estimate, since a direction in the cell that it's compared with is too flat to resolve. With a force constant of 0.02 eV/Å² there, 1000 over that cell's permittivity is 1.5, but it could be from 0 to 2.5."}, "the permittivity between fields of ±1 MV/cm normal to the film": {"r²SCAN+rVV10": -80.0, "PBEsol": -93.0, "LDA": -89.0, "methods_agree_on_the_sign": "yes"}, "the gap, in eV": {"r²SCAN+rVV10": -0.03, "PBEsol": -0.13, "LDA": 0.02, "HSE06": -0.03, "dielectric-dependent hybrid": -0.04, "methods_agree_on_the_sign": "too close to tell"}}, "r²SCAN+rVV10_structure": {"cell_A": [[3.889, 3.91, 0.099], [3.816, -3.816, 0.0], [-0.072, -0.094, -7.731]], "fractional_positions": {"Sr": "0.9990 0.9985 0.4999; 0.0010 0.0015 0.0001; 0.5010 0.5015 0.5001; 0.4990 0.4985 0.9999", "Ti": "0.0000 0.5000 0.7500; 0.0000 0.5000 0.2500; 0.5000 0.0000 0.7500; 0.5000 0.0000 0.2500", "O": "0.9852 0.4827 0.4999; 0.0148 0.5173 0.0001; 0.2326 0.2324 0.7519; 0.5148 0.0173 0.5001; 0.2674 0.2676 0.2481; 0.4852 0.9827 0.9999; 0.2672 0.7323 0.7339; 0.2328 0.7677 0.2661; 0.7328 0.2677 0.7661; 0.7674 0.7676 0.7481; 0.7672 0.2323 0.2339; 0.7326 0.7324 0.2519"}}, "notes_on_the_results": {"doubts": ["In PBEsol a vibration that carries a dipole is so soft that the static permittivity normal to the film is uncertain by more than 20%.", "The functionals differ more than twofold on the static permittivity normal to the film."]}, "run_times": ["a search with the learned potential PET-MAD, 3 runs (20 atoms): 84 to 157 s each on 16 vCPUs (AMD EPYC).", "PBEsol relaxation in VASP, 5 runs (20 atoms): 125 to 4,984 s each on 16 vCPUs (AMD EPYC).", "PBEsol forces on displaced atoms in VASP, 5 runs (20 atoms): 561 to 1,289 s each on 16 vCPUs (AMD EPYC).", "r²SCAN+rVV10 relaxation in VASP, 4 runs (20 atoms): 293 to 2,791 s each on 16 vCPUs (AMD EPYC, Intel Xeon).", "PBEsol permittivity and Born charges by perturbation theory in VASP, 3 runs (20 atoms): 564 to 1,308 s each on 16 vCPUs (AMD EPYC).", "r²SCAN+rVV10 forces on displaced atoms in VASP, 6 runs (20 atoms): 537 to 1,019 s each on 16 vCPUs (AMD EPYC).", "r²SCAN+rVV10 relaxation under constant forces in VASP, 2 runs (20 atoms): 796 to 1,352 s each on 16 vCPUs (AMD EPYC, Intel Xeon).", "r²SCAN+rVV10 levels on a fine mesh in VASP (20 atoms): 299 s on 16 vCPUs (AMD EPYC).", "PBEsol relaxation under constant forces in VASP (20 atoms): 436 s on 16 vCPUs (AMD EPYC).", "PBEsol levels on a fine mesh in VASP, 3 runs (20 atoms): 109 to 202 s each on 16 vCPUs (AMD EPYC, Intel Xeon).", "LDA relaxation in VASP, 3 runs (20 atoms): 230 to 1,035 s each on 16 vCPUs (AMD EPYC, Intel Xeon).", "LDA forces on displaced atoms in VASP, 4 runs (20 atoms): 131 to 507 s each on 16 vCPUs (AMD EPYC).", "LDA permittivity and Born charges by perturbation theory in VASP (20 atoms): 438 s on 16 vCPUs (Intel Xeon).", "LDA relaxation under constant forces in VASP (20 atoms): 246 s on 16 vCPUs (AMD EPYC).", "LDA levels on a fine mesh in VASP (20 atoms): 220 s on 16 vCPUs (AMD EPYC).", "HSE06 single point in VASP, 2 runs (20 atoms): 371 to 481 s each on 32 vCPUs (AMD EPYC).", "dielectric-dependent hybrid single point in VASP (20 atoms): 307 s on 32 vCPUs (Intel Xeon)."]}